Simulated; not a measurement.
{"formula": "Ta2CrB2", "space_group": "P4/mbm", "property": "surface energy and work function", "of": {"face": "(2 0 1)", "termination": "B, with Ta at 0.18 Å beneath it as cut"}, "method": {"name": "r²SCAN on a slab", "program": "dft", "known_error": "In our r²SCAN tests, work functions were 0.2 eV too low on average and up to 0.7 (37 faces of 16 crystals), and five elements' mean surface energies within 21% of measurement; compounds' are untested."}, "notes": ["The slab has no spin, so any moment that Cr would take up at the face is left out.", "The surface stress is rough: in our test on one face of a metal, it went from 0.8 to 1.9 N/m with the mesh and the thickness.", "The cut breaks 23.2 Ta–B (2.37 to 2.40 Å), 19.3 Ta–Ta (3.03 to 3.22 Å), 15.5 Ta–Cr (2.70 Å) and 7.7 Cr–B (2.39 Å) bonds per nm², for the two new faces together.", "The slab is bare and stoichiometric. A learned potential (PET-OMat) chose its cut and starting positions, from which r²SCAN relaxed it. A reconstruction may have been missed, and no other thickness was tried.", "The values leave out spin–orbit coupling."], "structure": {"cell": {"a": 5.916, "c": 3.223}, "sites": [["Ta", "4g", 0.1808, 0.6808, 0], ["Cr", "2b", 0, 0, 0.5], ["B", "4h", 0.3889, 0.8889, 0.5]], "relaxed_in": "r²SCAN", "starting_structure": "a calculated one from the Materials Project", "slab": {"atoms": 50, "thickness_A": 10.9, "surface_cell": {"a": 5.92, "b": 8.75, "gamma": 90.0}}}, "values": {"surface_energy_J_per_m2": 3.53, "work_function_eV": 4.59, "tensile_surface_stress_averaged_over_directions_N_per_m": 3.1, "outer_atoms_move_out_from_slab_middle_A": {"B": -0.09}}, "ground_state": {"method": "r²SCAN", "program": "dft", "energy_above_hull_meV_per_atom": 0, "magnetic_order": "none"}, "run_times": {"this_property": ["The learned potential PET-OMat, first guess at the structure, which DFT may not use (10 atoms): 11 s on 4 vCPUs (AMD EPYC).", "The learned potential PET-OMat, screening and relaxations of candidate slabs, 3 runs (at most 112 atoms): from 33 s (1 face) to 3.1 min (11 faces) on 16 vCPUs (AMD EPYC), summing to 4.5 min.", "r²SCAN relaxation in a fixed cell, 5 runs (cell with vacuum): from 31 s (30 atoms, 60 k-points, 5 steps) to 1.7 min (60 atoms, 48 k-points, 7 steps) on 16 vCPUs (AMD EPYC), summing to 5.5 min.", "r²SCAN single point, 10 runs: from 13 s (10 atoms, 1,870 k-points) to 66 s (60 atoms, 85 k-points, cell with vacuum) on 16 vCPUs (AMD EPYC), summing to 6.4 min.", "Together these used 4.4 vCPU-hours.", "These runs were for 5 cuts of its faces together."]}}